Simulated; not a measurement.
{"formula": "LaFe6Al6", "space_group": "Immm", "property": "magnetic ground state among collinear orders", "method": {"name": "r²SCAN", "program": "dft", "known_error": "On metals of V to Ni other than oxides and halides in our tests, it told rightly whether a magnet has a net moment or is an antiferromagnet in 82 of 96, made strong magnets' net moments 14% too large on average, and gave moments to 13 of 22 that have no magnetic order. Its competing phases and elements may have used any of our builds. Put on one zero, their energies agreed within 0.13 meV per atom in nine of ten, but about one magnetic run in fifty ended in another state."}, "notes": ["The moments are spins alone, and a site's is that within a sphere whose radius is about 0.4 of its atom's shortest bond.", "A label such as Fe1 counts that element's sites, in the structure's order.", "Moments that are too large can reverse the polarisation's sign, as they do in iron.", "r²SCAN puts the magnetic metals Cr, Fe and Co too low in energy beside many of their compounds, so one that has been made can seem unstable, most of all where that element is among its competing phases.", "In our tests r²SCAN made most magnetic metals' net moments too large, a few by over half. A weak moment can be several times too large, and even a large one may not be real."], "caution": "Some of these results are doubtful; see the notes after them.", "values": {"magnetic_order": "ferromagnetic", "kind_of_order_is_decided_in_this_method": false, "net_moment_μB_per_formula_unit": 12.98, "magnetisation_T": 0.79, "site_moments_μB": {"La": -0.16, "Fe1": 2.51, "Fe2": 2.36, "Al1": -0.06, "Al2": -0.08, "Al3": -0.09}, "spin_polarisation_at_fermi_level_percent": -11, "list_of_orders": [{"order": "parallel spins", "energy_meV_per_magnetic_atom": 0}, {"order": "spins opposed in none of the Fe2–Fe2 pairs at 2.49 Å, none of the Fe1–Fe2 pairs at 2.52 Å and half of the Fe1–Fe1 pairs at 4.22 Å", "energy_meV_per_magnetic_atom": 4.6}, {"order": "spins opposed in none of the Fe2–Fe2 pairs at 2.49 Å, none of the Fe1–Fe2 pairs at 2.52 Å and all of the Fe1–Fe1 pairs at 4.22 Å", "energy_meV_per_magnetic_atom": 18.9}, {"order": "spins opposed in all of the Fe2–Fe2 pairs at 2.49 Å, half of the Fe1–Fe2 pairs at 2.52 Å and none of the Fe1–Fe1 pairs at 4.22 Å", "energy_meV_per_magnetic_atom": 225}]}, "structure": {"cell": {"a": 4.988, "b": 8.778, "c": 8.775}, "sites": [["La", "2a", 0, 0, 0], ["Fe", "4h", 0, 0.2596, 0.5], ["Fe", "8k", 0.25, 0.25, 0.25], ["Al", "4g", 0, 0.3419, 0], ["Al", "4i", 0, 0, 0.3506], ["Al", "4j", 0.5, 0, 0.2075]], "relaxed_in": "r²SCAN", "starting_structure": "a calculated one from the Alexandria database"}, "ground_state": {"method": "r²SCAN", "program": "dft", "energy_above_hull_meV_per_atom": 53}, "notes_on_the_results": {"notes": ["By their coarse meshes of k-points, the list's energies can be several meV off.", "The polarisation is averaged over about 0.1 eV, and is negative since it favours the minority spin.", "The magnetic order is undecided, since the lowest states are too close to rank with confidence. One of them has opposed spins and no net moment, and the values are for another.", "This is the lowest state found from 19 collinear starts. The list's distances and energies, per Fe, are from rougher runs with fewer k-points, on the structure relaxed from parallel spins. With the two compared states relaxed and with the full k-points, the best other state lies 3.0 meV per Fe higher. The best other state turns over less often than the simplest orders do, as with two layers up and two down, or unevenly, as with one spin in four. Against parallel spins, the lowest of the simplest lies at +15.9 meV per Fe with the full k-points. The list leaves out further states, from +82 up."]}}